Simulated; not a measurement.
{"material": "amorphous Al₀.₅Hf₀.₅O₁.₀₇N₀.₄₆ on 4H-SiC", "family": "amorphous insulators on GaN and silicon carbide", "design": {"channel": "4H-SiC", "host": "Hf", "guest": "Al", "share": 0.5, "nitrogen": 0.3}, "what": "one periodic stack of amorphous Al₀.₅Hf₀.₅O₁.₀₇N₀.₄₆ and 4H-SiC(0001), with two interfaces", "formula": "Al21Hf21C120H24N23O51Si120", "method": "Quenched from the melt with the learned potential PET-MAD, and partly relaxed in r²SCAN with the channel's inner planes held. The barriers use this stack's line-up, HSE06 edges for the channel, and dielectric-dependent PBE0 edges for the vibrating glass. The channel is two mirrored halves, whose backs are capped with hydrogen and face each other across a gap.", "check_against_measurements": {"summary": "Barriers for holes were compared with 18 photoemission values from three groups, mostly of simple oxides on GaN. A change of insulator within one group's values was 0.63 eV off, against 1.03 eV for predicting no change, but among the metal oxides alone it was hardly better than predicting no change. Barriers for electrons failed the same check (1.6 eV off, no better than no change), and oxynitrides, the interface's own dipole and the other properties are unchecked.", "properties": {"barrier for holes": {"bar": "missed, with an error in a change of 0.63 eV, where 0.5 was allowed and predicting no change gives 1.03", "least_change_taken_as_resolved": "0.65 eV"}}, "failed": {"barrier for electrons": "an error in a change of 1.63 eV, against a bar of 0.50 and 1.60 for predicting no change"}}, "known_limit": "Against 12 measured cases on GaN and SiC, ten of this method's conduction edges were within about 0.8 eV, as often high as low. MgO's was about 3 eV too low, and that of an oxide of Al and Ti 1.5 eV too high. So a change in the barrier for electrons between insulators was no better than predicting none.", "caveats": ["By our own rule, a cell is partly crystallised if its cations' strongest Bragg peak is over half a perfect crystal's. Glassy ones have 0.15 to 0.4 of it, and some lie between.", "The hybrid's gaps of these glasses can miss those of real films by about 2 eV either way. Silica's is 9.9 eV against a measured 8.9 (Afanas'ev and Stesmans, 2000), and MgO's barriers on GaN are 2.3 eV for holes and 0.1 for electrons, against a measured 1.2 and 2.8 (Supardan and colleagues, 2019)."], "against_photoemission": "This very pair wasn't compared. In the check's Al₂Hf₂O₇ on 4H-SiC, the insulator's conduction edge over the channel's valence edge is 0.24 eV below one group's measured value, and the barrier for holes is 1.01 eV above one group's measured value. Nitrogen moves the valence edge, and this design may miss by another amount.", "quench_ps": 13.8, "partly_crystallised": false, "strongest_bragg_peak_of_the_cations": 0.221, "barriers_ev": {"electrons": 0.534, "holes": 1.099}, "r2scan_gap_at_one_k_point_ev": 2.739, "largest_force_left_ev_angstrom": 0.053, "structure_from_learned_potential": {"lattice_angstrom": [[9.228, 5.328, 0.0], [-9.228, 5.328, 0.0], [0.0, 0.0, 43.468]], "sites_fractional": [["Si", 0.0012, 0.4949, 0.6346], ["Si", 0.1708, 0.8343, 0.6301], ["Si", 0.007, 0.006, 0.6291], ["Si", 0.1752, 0.3406, 0.6307], ["Si", 0.3365, 0.6676, 0.6316], ["Si", 0.3342, 0.1692, 0.6298], ["Si", 0.5097, 0.5062, 0.6329], ["Si", 0.6718, 0.8354, 0.6316], ["Si", 0.5004, 0.0006, 0.629], ["Si", 0.6681, 0.329, 0.6309], ["Si", 0.8421, 0.6731, 0.6334], ["Si", 0.8348, 0.1641, 0.6278], ["C", 0.1673, 0.6636, 0.6178], ["C", 0.3353, 0.002, 0.6154], ["C", 0.1715, 0.1722, 0.6153], ["C", 0.3424, 0.5062, 0.6166], ["C", 0.5025, 0.8339, 0.6171], ["C", 0.504, 0.3361, 0.6172], ["C", 0.6742, 0.6703, 0.6172], ["C", 0.8363, 0.9987, 0.6151], ["C", 0.6678, 0.1656, 0.6148], ["C", 0.8365, 0.5006, 0.6192], ["C", 0.0044, 0.8357, 0.616], ["C", 0.003, 0.3346, 0.6164], ["Si", 0.1662, 0.6652, 0.5733], ["Si", 0.3333, 0.0003, 0.5722], ["Si", 0.1675, 0.1677, 0.5722], ["Si", 0.3354, 0.5015, 0.573], ["Si", 0.5002, 0.8328, 0.5728], ["Si", 0.5008, 0.3344, 0.573], ["Si", 0.6683, 0.6673, 0.5733], ["Si", 0.8336, 0.9991, 0.5721], ["Si", 0.6665, 0.1666, 0.5719], ["Si", 0.8342, 0.5004, 0.5738], ["Si", 0.0, 0.8333, 0.5727], ["Si", 0.0007, 0.3344, 0.5728], ["C", 0.1667, 0.5, 0.5582], ["C", 0.3333, 0.8333, 0.5582], ["C", 0.1667, 1.0, 0.5582], ["C", 0.3333, 0.3333, 0.5582], ["C", 0.5, 0.6667, 0.5582], ["C", 0.5, 0.1667, 0.5582], ["C", 0.6667, 0.5, 0.5582], ["C", 0.8333, 0.8333, 0.5582], ["C", 0.6667, 1.0, 0.5582], ["C", 0.8333, 0.3333, 0.5582], ["C", 0.0, 0.6667, 0.5582], ["C", 0.0, 0.1667, 0.5582], ["Si", 0.1667, 0.5, 0.5146], ["Si", 0.3333, 0.8333, 0.5146], ["Si", 0.1667, 1.0, 0.5146], ["Si", 0.3333, 0.3333, 0.5146], ["Si", 0.5, 0.6667, 0.5146], ["Si", 0.5, 0.1667, 0.5146], ["Si", 0.6667, 0.5, 0.5146], ["Si", 0.8333, 0.8333, 0.5146], ["Si", 0.6667, 1.0, 0.5146], ["Si", 0.8333, 0.3333, 0.5146], ["Si", 0.0, 0.6667, 0.5146], ["Si", 0.0, 0.1667, 0.5146], ["C", 0.1667, 0.6667, 0.5001], ["C", 0.3333, 0.0, 0.5001], ["C", 0.1667, 0.1667, 0.5001], ["C", 0.3333, 0.5, 0.5001], ["C", 0.5, 0.8333, 0.5001], ["C", 0.5, 0.3333, 0.5001], ["C", 0.6667, 0.6667, 0.5001], ["C", 0.8333, 0.0, 0.5001], ["C", 0.6667, 0.1667, 0.5001], ["C", 0.8333, 0.5, 0.5001], ["C", 0.0, 0.8333, 0.5001], ["C", 0.0, 0.3333, 0.5001], ["Si", 0.1667, 0.6667, 0.4567], ["Si", 0.3333, 0.0, 0.4567], ["Si", 0.1667, 0.1667, 0.4567], ["Si", 0.3333, 0.5, 0.4567], ["Si", 0.5, 0.8333, 0.4567], ["Si", 0.5, 0.3333, 0.4567], ["Si", 0.6667, 0.6667, 0.4567], ["Si", 0.8333, 0.0, 0.4567], ["Si", 0.6667, 0.1667, 0.4567], ["Si", 0.8333, 0.5, 0.4567], ["Si", 0.0, 0.8333, 0.4567], ["Si", 0.0, 0.3333, 0.4567], ["C", 1.0, 0.5, 0.4423], ["C", 0.1667, 0.8333, 0.4423], ["C", 0.0, 0.0, 0.4423], ["C", 0.1667, 0.3333, 0.4423], ["C", 0.3333, 0.6667, 0.4423], ["C", 0.3333, 0.1667, 0.4423], ["C", 0.5, 0.5, 0.4423], ["C", 0.6667, 0.8333, 0.4423], ["C", 0.5, 1.0, 0.4423], ["C", 0.6667, 0.3333, 0.4423], ["C", 0.8333, 0.6667, 0.4423], ["C", 0.8333, 0.1667, 0.4423], ["Si", 1.0, 0.5, 0.3987], ["Si", 0.1667, 0.8333, 0.3987], ["Si", 0.0, 0.0, 0.3987], ["Si", 0.1667, 0.3333, 0.3987], ["Si", 0.3333, 0.6667, 0.3987], ["Si", 0.3333, 0.1667, 0.3987], ["Si", 0.5, 0.5, 0.3987], ["Si", 0.6667, 0.8333, 0.3987], ["Si", 0.5, 1.0, 0.3987], ["Si", 0.6667, 0.3333, 0.3987], ["Si", 0.8333, 0.6667, 0.3987], ["Si", 0.8333, 0.1667, 0.3987], ["C", 0.1667, 0.6667, 0.3842], ["C", 0.3333, 0.0, 0.3842], ["C", 0.1667, 0.1667, 0.3842], ["C", 0.3333, 0.5, 0.3842], ["C", 0.5, 0.8333, 0.3842], ["C", 0.5, 0.3333, 0.3842], ["C", 0.6667, 0.6667, 0.3842], ["C", 0.8333, 0.0, 0.3842], ["C", 0.6667, 0.1667, 0.3842], ["C", 0.8333, 0.5, 0.3842], ["C", 0.0, 0.8333, 0.3842], ["C", 0.0, 0.3333, 0.3842], ["H", 0.1667, 0.6667, 0.3596], ["H", 0.3333, 0.0, 0.3596], ["H", 0.1667, 0.1667, 0.3596], ["H", 0.3333, 0.5, 0.3596], ["H", 0.5, 0.8333, 0.3596], ["H", 0.5, 0.3333, 0.3596], ["H", 0.6667, 0.6667, 0.3596], ["H", 0.8333, 0.0, 0.3596], ["H", 0.6667, 0.1667, 0.3596], ["H", 0.8333, 0.5, 0.3596], ["H", 0.0, 0.8333, 0.3596], ["H", 0.0, 0.3333, 0.3596], ["Si", 0.9955, 0.5069, 0.9983], ["Si", 0.1605, 0.8365, 0.9994], ["Si", 0.9947, 0.0011, 0.9989], ["Si", 0.1625, 0.339, 0.9983], ["Si", 0.3328, 0.6732, 0.0001], ["Si", 0.3297, 0.1684, 0.0001], ["Si", 0.4989, 0.5085, 0.0012], ["Si", 0.6666, 0.8404, 0.9998], ["Si", 0.499, 0.0073, 0.9984], ["Si", 0.6651, 0.3378, 0.9997], ["Si", 0.8298, 0.6699, 0.9993], ["Si", 0.832, 0.1733, 0.9995], ["C", 0.1649, 0.6712, 0.0132], ["C", 0.3301, 0.002, 0.0135], ["C", 0.1629, 0.1699, 0.0131], ["C", 0.3303, 0.5046, 0.0142], ["C", 0.4983, 0.8395, 0.0138], ["C", 0.4975, 0.3378, 0.0135], ["C", 0.6649, 0.672, 0.0146], ["C", 0.8325, 0.0056, 0.0143], ["C", 0.6643, 0.1711, 0.014], ["C", 0.8298, 0.5029, 0.0144], ["C", 0.9969, 0.837, 0.0143], ["C", 0.9985, 0.3401, 0.0139], ["Si", 0.1663, 0.6672, 0.0575], ["Si", 0.3327, 0.0, 0.0575], ["Si", 0.1655, 0.167, 0.0573], ["Si", 0.3325, 0.5008, 0.0579], ["Si", 0.4998, 0.8346, 0.0576], ["Si", 0.4999, 0.3343, 0.0578], ["Si", 0.6666, 0.6676, 0.0579], ["Si", 0.8335, 0.001, 0.0577], ["Si", 0.6665, 0.1675, 0.0576], ["Si", 0.8328, 0.5001, 0.0577], ["Si", 0.9995, 0.8341, 0.0577], ["Si", 0.9998, 0.3346, 0.0574], ["C", 0.1667, 0.5, 0.0723], ["C", 0.3333, 0.8333, 0.0723], ["C", 0.1667, 1.0, 0.0723], ["C", 0.3333, 0.3333, 0.0723], ["C", 0.5, 0.6667, 0.0723], ["C", 0.5, 0.1667, 0.0723], ["C", 0.6667, 0.5, 0.0723], ["C", 0.8333, 0.8333, 0.0723], ["C", 0.6667, 1.0, 0.0723], ["C", 0.8333, 0.3333, 0.0723], ["C", 0.0, 0.6667, 0.0723], ["C", 0.0, 0.1667, 0.0723], ["Si", 0.1667, 0.5, 0.1158], ["Si", 0.3333, 0.8333, 0.1158], ["Si", 0.1667, 1.0, 0.1158], ["Si", 0.3333, 0.3333, 0.1158], ["Si", 0.5, 0.6667, 0.1158], ["Si", 0.5, 0.1667, 0.1158], ["Si", 0.6667, 0.5, 0.1158], ["Si", 0.8333, 0.8333, 0.1158], ["Si", 0.6667, 1.0, 0.1158], ["Si", 0.8333, 0.3333, 0.1158], ["Si", 0.0, 0.6667, 0.1158], ["Si", 0.0, 0.1667, 0.1158], ["C", 0.1667, 0.6667, 0.1304], ["C", 0.3333, 0.0, 0.1304], ["C", 0.1667, 0.1667, 0.1304], ["C", 0.3333, 0.5, 0.1304], ["C", 0.5, 0.8333, 0.1304], ["C", 0.5, 0.3333, 0.1304], ["C", 0.6667, 0.6667, 0.1304], ["C", 0.8333, 0.0, 0.1304], ["C", 0.6667, 0.1667, 0.1304], ["C", 0.8333, 0.5, 0.1304], ["C", 0.0, 0.8333, 0.1304], ["C", 0.0, 0.3333, 0.1304], ["Si", 0.1667, 0.6667, 0.1738], ["Si", 0.3333, 0.0, 0.1738], ["Si", 0.1667, 0.1667, 0.1738], ["Si", 0.3333, 0.5, 0.1738], ["Si", 0.5, 0.8333, 0.1738], ["Si", 0.5, 0.3333, 0.1738], ["Si", 0.6667, 0.6667, 0.1738], ["Si", 0.8333, 0.0, 0.1738], ["Si", 0.6667, 0.1667, 0.1738], ["Si", 0.8333, 0.5, 0.1738], ["Si", 0.0, 0.8333, 0.1738], ["Si", 0.0, 0.3333, 0.1738], ["C", 1.0, 0.5, 0.1881], ["C", 0.1667, 0.8333, 0.1881], ["C", 0.0, 0.0, 0.1881], ["C", 0.1667, 0.3333, 0.1881], ["C", 0.3333, 0.6667, 0.1881], ["C", 0.3333, 0.1667, 0.1881], ["C", 0.5, 0.5, 0.1881], ["C", 0.6667, 0.8333, 0.1881], ["C", 0.5, 1.0, 0.1881], ["C", 0.6667, 0.3333, 0.1881], ["C", 0.8333, 0.6667, 0.1881], ["C", 0.8333, 0.1667, 0.1881], ["Si", 1.0, 0.5, 0.2317], ["Si", 0.1667, 0.8333, 0.2317], ["Si", 0.0, 0.0, 0.2317], ["Si", 0.1667, 0.3333, 0.2317], ["Si", 0.3333, 0.6667, 0.2317], ["Si", 0.3333, 0.1667, 0.2317], ["Si", 0.5, 0.5, 0.2317], ["Si", 0.6667, 0.8333, 0.2317], ["Si", 0.5, 1.0, 0.2317], ["Si", 0.6667, 0.3333, 0.2317], ["Si", 0.8333, 0.6667, 0.2317], ["Si", 0.8333, 0.1667, 0.2317], ["C", 0.1667, 0.6667, 0.2462], ["C", 0.3333, 0.0, 0.2462], ["C", 0.1667, 0.1667, 0.2462], ["C", 0.3333, 0.5, 0.2462], ["C", 0.5, 0.8333, 0.2462], ["C", 0.5, 0.3333, 0.2462], ["C", 0.6667, 0.6667, 0.2462], ["C", 0.8333, 0.0, 0.2462], ["C", 0.6667, 0.1667, 0.2462], ["C", 0.8333, 0.5, 0.2462], ["C", 0.0, 0.8333, 0.2462], ["C", 0.0, 0.3333, 0.2462], ["H", 0.1667, 0.6667, 0.2708], ["H", 0.3333, 0.0, 0.2708], ["H", 0.1667, 0.1667, 0.2708], ["H", 0.3333, 0.5, 0.2708], ["H", 0.5, 0.8333, 0.2708], ["H", 0.5, 0.3333, 0.2708], ["H", 0.6667, 0.6667, 0.2708], ["H", 0.8333, 0.0, 0.2708], ["H", 0.6667, 0.1667, 0.2708], ["H", 0.8333, 0.5, 0.2708], ["H", 0.0, 0.8333, 0.2708], ["H", 0.0, 0.3333, 0.2708], ["O", 0.8266, 0.096, 0.7757], ["Al", 0.5104, 0.6859, 0.944], ["Hf", 0.7817, 0.1733, 0.8694], ["O", 0.1689, 0.839, 0.6676], ["Hf", 0.334, 0.3306, 0.9389], ["O", 0.6659, 0.3415, 0.9605], ["O", 0.4873, 0.5197, 0.9621], ["Al", 0.4116, 0.5139, 0.7452], ["O", 0.3336, 0.6706, 0.6711], ["O", 0.0972, 0.6377, 0.7344], ["O", 0.4339, 0.1088, 0.8913], ["O", 0.9648, 0.1668, 0.7091], ["Al", 0.2132, 0.8178, 0.7529], ["N", 0.9908, 0.5185, 0.9584], ["Hf", 0.9266, 0.5162, 0.8741], ["N", 0.3892, 0.8536, 0.7357], ["O", 0.8451, 0.8941, 0.7214], ["Al", 0.095, 0.5035, 0.7613], ["Hf", 0.0559, 0.1123, 0.8738], ["N", 0.0011, 0.4783, 0.6761], ["O", 0.1311, 0.8287, 0.9021], ["N", 0.6622, 0.8416, 0.9606], ["Al", 0.0965, 0.6697, 0.8135], ["Hf", 0.2071, 0.7166, 0.9301], ["O", 0.5035, 0.4125, 0.7431], ["N", 0.3426, 0.0176, 0.7734], ["Hf", 0.4961, 0.8468, 0.6993], ["Al", 0.4261, 0.7388, 0.7664], ["O", 0.6552, 0.2929, 0.6685], ["O", 0.2398, 0.6783, 0.782], ["O", 0.7893, 0.3402, 0.8418], ["Al", 0.0691, 0.3507, 0.8243], ["O", 0.7668, 0.4095, 0.7207], ["O", 0.7914, 0.6372, 0.7379], ["O", 0.0744, 0.8004, 0.7849], ["N", 0.5258, 0.6974, 0.7297], ["Hf", 0.673, 0.6804, 0.7004], ["O", 0.36, 0.8226, 0.8964], ["O", 0.6526, 0.0187, 0.9072], ["N", 0.2688, 0.867, 0.8338], ["N", 0.8663, 0.6968, 0.674], ["Al", 0.4845, 0.1586, 0.6838], ["N", 0.9374, 0.1566, 0.8396], ["O", 0.9574, 0.3476, 0.7397], ["O", 0.5384, 0.5267, 0.6703], ["N", 0.6243, 0.9845, 0.8486], ["O", 0.1124, 0.361, 0.785], ["Al", 0.8117, 0.502, 0.94], ["Al", 0.4431, 0.8728, 0.826], ["O", 0.478, 0.1591, 0.7232], ["Al", 0.786, 0.3952, 0.8032], ["N", 0.7908, 0.3289, 0.9048], ["Al", 0.0418, 0.8743, 0.6847], ["Hf", 0.9326, 0.8455, 0.7571], ["Hf", 0.5509, 0.0548, 0.7578], ["N", 0.8348, 0.1789, 0.96], ["O", 0.9449, 0.1903, 0.9011], ["Hf", 0.9654, 0.8121, 0.9299], ["Hf", 0.0006, 0.3559, 0.9345], ["O", 0.8218, 0.1429, 0.6651], ["Al", 0.7935, 0.6702, 0.8199], ["Al", 0.1401, 0.1945, 0.6892], ["N", 0.1673, 0.3478, 0.9585], ["Hf", 0.0186, 0.196, 0.7551], ["N", 0.2179, 0.0794, 0.8557], ["Al", 0.846, 0.0021, 0.6883], ["Al", 0.1913, 0.5021, 0.6907], ["O", 0.2021, 0.2029, 0.7272], ["Al", 0.531, 0.8439, 0.8823], ["Hf", 0.936, 0.5937, 0.7061], ["O", 0.4189, 0.5502, 0.7857], ["O", 0.5007, 0.0271, 0.9609], ["Hf", 0.5913, 0.1706, 0.9263], ["N", 0.0175, 0.019, 0.6693], ["O", 0.9632, 0.5024, 0.7889], ["O", 0.3338, 0.1748, 0.9619], ["O", 0.4235, 0.7205, 0.8474], ["N", 0.6763, 0.8437, 0.6719], ["N", 0.094, 0.5254, 0.8414], ["Al", 0.389, 0.4162, 0.8163], ["O", 0.9209, 0.9389, 0.9007], ["O", 0.7159, 0.5158, 0.7951], ["Hf", 0.2145, 0.0088, 0.8093], ["O", 0.4843, 0.4044, 0.851], ["O", 0.0724, 0.0473, 0.776], ["O", 0.5058, 0.3677, 0.9085], ["O", 0.3376, 0.2507, 0.7969], ["O", 0.9791, 0.9851, 0.9602], ["O", 0.2353, 0.2636, 0.8978], ["Hf", 0.6228, 0.5699, 0.8846], ["Hf", 0.83, 0.2673, 0.7028], ["N", 0.1936, 0.3573, 0.6691], ["N", 0.1114, 0.5355, 0.9027], ["O", 0.239, 0.4873, 0.7306], ["O", 0.6609, 0.2759, 0.7743], ["O", 0.8142, 0.8204, 0.797], ["N", 0.8276, 0.6632, 0.9607], ["O", 0.9377, 0.6552, 0.8369], ["O", 0.3463, 0.6837, 0.9604], ["O", 0.149, 0.8321, 0.9609], ["O", 0.4862, 0.0007, 0.6676], ["Al", 0.384, 0.2448, 0.8764], ["O", 0.2397, 0.3884, 0.8414], ["Hf", 0.8124, 0.0098, 0.9353], ["Hf", 0.2603, 0.5588, 0.868], ["Hf", 0.7525, 0.9678, 0.8113], ["N", 0.5155, 0.6724, 0.9024], ["O", 0.6669, 0.0607, 0.7176], ["O", 0.0833, 0.86, 0.7242], ["Hf", 0.3515, 0.1959, 0.7525], ["Al", 0.6834, 0.4494, 0.754], ["N", 0.5469, 0.8988, 0.79], ["Al", 0.2762, 0.9376, 0.8746], ["N", 0.8285, 0.6091, 0.9021], ["O", 0.3356, 0.1674, 0.6681], ["O", 0.6948, 0.6934, 0.8482]]}, "structure_after_r2scan": {"lattice_angstrom": [[9.228, 5.328, 0.0], [-9.228, 5.328, 0.0], [0.0, 0.0, 43.468]], "sites_fractional": [["Si", 0.9986, 0.4902, 0.6348], ["Si", 0.1691, 0.8314, 0.6302], ["Si", 0.0058, 0.0006, 0.6289], ["Si", 0.1719, 0.3359, 0.6307], ["Si", 0.3331, 0.663, 0.6318], ["Si", 0.3337, 0.166, 0.6285], ["Si", 0.5072, 0.502, 0.6326], ["Si", 0.6697, 0.8308, 0.6319], ["Si", 0.4989, 0.9965, 0.629], ["Si", 0.6649, 0.3243, 0.6311], ["Si", 0.8396, 0.6667, 0.6335], ["Si", 0.8331, 0.1601, 0.6279], ["C", 0.1655, 0.6609, 0.6179], ["C", 0.3344, 0.999, 0.6153], ["C", 0.1699, 0.1681, 0.6151], ["C", 0.3396, 0.5022, 0.6166], ["C", 0.5005, 0.8299, 0.6174], ["C", 0.5024, 0.333, 0.6168], ["C", 0.6723, 0.6663, 0.6172], ["C", 0.8352, 0.9951, 0.6152], ["C", 0.6664, 0.1621, 0.6149], ["C", 0.8338, 0.4955, 0.6192], ["C", 0.0023, 0.8311, 0.6158], ["C", 0.0009, 0.3308, 0.6163], ["Si", 0.1657, 0.6646, 0.5735], ["Si", 0.3332, 0.9998, 0.5721], ["Si", 0.1672, 0.1672, 0.5721], ["Si", 0.335, 0.5009, 0.5731], ["Si", 0.4999, 0.8321, 0.573], ["Si", 0.5006, 0.334, 0.5729], ["Si", 0.6681, 0.6668, 0.5734], ["Si", 0.8334, 0.9983, 0.5722], ["Si", 0.6663, 0.166, 0.572], ["Si", 0.8337, 0.4993, 0.5739], ["Si", 0.9996, 0.8324, 0.5726], ["Si", 0.0004, 0.3338, 0.5729], ["C", 0.1667, 0.5, 0.5582], ["C", 0.3333, 0.8333, 0.5582], ["C", 0.1667, 1.0, 0.5582], ["C", 0.3333, 0.3333, 0.5582], ["C", 0.5, 0.6667, 0.5582], ["C", 0.5, 0.1667, 0.5582], ["C", 0.6667, 0.5, 0.5582], ["C", 0.8333, 0.8333, 0.5582], ["C", 0.6667, 1.0, 0.5582], ["C", 0.8333, 0.3333, 0.5582], ["C", 0.0, 0.6667, 0.5582], ["C", 0.0, 0.1667, 0.5582], ["Si", 0.1667, 0.5, 0.5146], ["Si", 0.3333, 0.8333, 0.5146], ["Si", 0.1667, 1.0, 0.5146], ["Si", 0.3333, 0.3333, 0.5146], ["Si", 0.5, 0.6667, 0.5146], ["Si", 0.5, 0.1667, 0.5146], ["Si", 0.6667, 0.5, 0.5146], ["Si", 0.8333, 0.8333, 0.5146], ["Si", 0.6667, 1.0, 0.5146], ["Si", 0.8333, 0.3333, 0.5146], ["Si", 0.0, 0.6667, 0.5146], ["Si", 0.0, 0.1667, 0.5146], ["C", 0.1667, 0.6667, 0.5001], ["C", 0.3333, 0.0, 0.5001], ["C", 0.1667, 0.1667, 0.5001], ["C", 0.3333, 0.5, 0.5001], ["C", 0.5, 0.8333, 0.5001], ["C", 0.5, 0.3333, 0.5001], ["C", 0.6667, 0.6667, 0.5001], ["C", 0.8333, 0.0, 0.5001], ["C", 0.6667, 0.1667, 0.5001], ["C", 0.8333, 0.5, 0.5001], ["C", 0.0, 0.8333, 0.5001], ["C", 0.0, 0.3333, 0.5001], ["Si", 0.1667, 0.6667, 0.4567], ["Si", 0.3333, 0.0, 0.4567], ["Si", 0.1667, 0.1667, 0.4567], ["Si", 0.3333, 0.5, 0.4567], ["Si", 0.5, 0.8333, 0.4567], ["Si", 0.5, 0.3333, 0.4567], ["Si", 0.6667, 0.6667, 0.4567], ["Si", 0.8333, 0.0, 0.4567], ["Si", 0.6667, 0.1667, 0.4567], ["Si", 0.8333, 0.5, 0.4567], ["Si", 0.0, 0.8333, 0.4567], ["Si", 0.0, 0.3333, 0.4567], ["C", 1.0, 0.5, 0.4423], ["C", 0.1667, 0.8333, 0.4423], ["C", 0.0, 0.0, 0.4423], ["C", 0.1667, 0.3333, 0.4423], ["C", 0.3333, 0.6667, 0.4423], ["C", 0.3333, 0.1667, 0.4423], ["C", 0.5, 0.5, 0.4423], ["C", 0.6667, 0.8333, 0.4423], ["C", 0.5, 1.0, 0.4423], ["C", 0.6667, 0.3333, 0.4423], ["C", 0.8333, 0.6667, 0.4423], ["C", 0.8333, 0.1667, 0.4423], ["Si", 1.0, 0.5, 0.3987], ["Si", 0.1667, 0.8333, 0.3987], ["Si", 0.0, 0.0, 0.3987], ["Si", 0.1667, 0.3333, 0.3987], ["Si", 0.3333, 0.6667, 0.3987], ["Si", 0.3333, 0.1667, 0.3987], ["Si", 0.5, 0.5, 0.3987], ["Si", 0.6667, 0.8333, 0.3987], ["Si", 0.5, 1.0, 0.3987], ["Si", 0.6667, 0.3333, 0.3987], ["Si", 0.8333, 0.6667, 0.3987], ["Si", 0.8333, 0.1667, 0.3987], ["C", 0.1667, 0.6667, 0.3842], ["C", 0.3333, 0.0, 0.3842], ["C", 0.1667, 0.1667, 0.3842], ["C", 0.3333, 0.5, 0.3842], ["C", 0.5, 0.8333, 0.3842], ["C", 0.5, 0.3333, 0.3842], ["C", 0.6667, 0.6667, 0.3842], ["C", 0.8333, 0.0, 0.3842], ["C", 0.6667, 0.1667, 0.3842], ["C", 0.8333, 0.5, 0.3842], ["C", 0.0, 0.8333, 0.3842], ["C", 0.0, 0.3333, 0.3842], ["H", 0.1667, 0.6667, 0.3596], ["H", 0.3333, 0.0, 0.3596], ["H", 0.1667, 0.1667, 0.3596], ["H", 0.3333, 0.5, 0.3596], ["H", 0.5, 0.8333, 0.3596], ["H", 0.5, 0.3333, 0.3596], ["H", 0.6667, 0.6667, 0.3596], ["H", 0.8333, 0.0, 0.3596], ["H", 0.6667, 0.1667, 0.3596], ["H", 0.8333, 0.5, 0.3596], ["H", 0.0, 0.8333, 0.3596], ["H", 0.0, 0.3333, 0.3596], ["Si", 0.9959, 0.5034, 0.9982], ["Si", 0.1609, 0.8334, 0.9995], ["Si", 0.995, 0.9973, 0.9992], ["Si", 0.1633, 0.3356, 0.9983], ["Si", 0.3334, 0.6702, 0.0003], ["Si", 0.3294, 0.1653, 0.0004], ["Si", 0.4987, 0.5043, 0.0015], ["Si", 0.6659, 0.8364, 0.0001], ["Si", 0.4989, 0.0044, 0.9987], ["Si", 0.6652, 0.3342, 0.9998], ["Si", 0.8295, 0.6665, 0.9994], ["Si", 0.8315, 0.1687, 0.9994], ["C", 0.1653, 0.6683, 0.0133], ["C", 0.33, 0.9994, 0.0136], ["C", 0.1628, 0.1667, 0.0133], ["C", 0.3307, 0.5019, 0.0144], ["C", 0.4983, 0.8369, 0.014], ["C", 0.4978, 0.3347, 0.0136], ["C", 0.6647, 0.6686, 0.0148], ["C", 0.8326, 0.0022, 0.0144], ["C", 0.6646, 0.1683, 0.0141], ["C", 0.8301, 0.5, 0.0144], ["C", 0.9972, 0.8338, 0.0145], ["C", 0.9984, 0.3367, 0.0136], ["Si", 0.1663, 0.6666, 0.0575], ["Si", 0.3325, 0.9995, 0.0575], ["Si", 0.1653, 0.1663, 0.0573], ["Si", 0.3324, 0.5003, 0.0579], ["Si", 0.4997, 0.8342, 0.0576], ["Si", 0.5, 0.3337, 0.0578], ["Si", 0.6666, 0.667, 0.058], ["Si", 0.8334, 0.0004, 0.0577], ["Si", 0.6666, 0.167, 0.0576], ["Si", 0.8328, 0.4995, 0.0577], ["Si", 0.9995, 0.8335, 0.0577], ["Si", 0.9997, 0.334, 0.0573], ["C", 0.1667, 0.5, 0.0723], ["C", 0.3333, 0.8333, 0.0723], ["C", 0.1667, 1.0, 0.0723], ["C", 0.3333, 0.3333, 0.0723], ["C", 0.5, 0.6667, 0.0723], ["C", 0.5, 0.1667, 0.0723], ["C", 0.6667, 0.5, 0.0723], ["C", 0.8333, 0.8333, 0.0723], ["C", 0.6667, 1.0, 0.0723], ["C", 0.8333, 0.3333, 0.0723], ["C", 0.0, 0.6667, 0.0723], ["C", 0.0, 0.1667, 0.0723], ["Si", 0.1667, 0.5, 0.1158], ["Si", 0.3333, 0.8333, 0.1158], ["Si", 0.1667, 1.0, 0.1158], ["Si", 0.3333, 0.3333, 0.1158], ["Si", 0.5, 0.6667, 0.1158], ["Si", 0.5, 0.1667, 0.1158], ["Si", 0.6667, 0.5, 0.1158], ["Si", 0.8333, 0.8333, 0.1158], ["Si", 0.6667, 1.0, 0.1158], ["Si", 0.8333, 0.3333, 0.1158], ["Si", 0.0, 0.6667, 0.1158], ["Si", 0.0, 0.1667, 0.1158], ["C", 0.1667, 0.6667, 0.1304], ["C", 0.3333, 0.0, 0.1304], ["C", 0.1667, 0.1667, 0.1304], ["C", 0.3333, 0.5, 0.1304], ["C", 0.5, 0.8333, 0.1304], ["C", 0.5, 0.3333, 0.1304], ["C", 0.6667, 0.6667, 0.1304], ["C", 0.8333, 0.0, 0.1304], ["C", 0.6667, 0.1667, 0.1304], ["C", 0.8333, 0.5, 0.1304], ["C", 0.0, 0.8333, 0.1304], ["C", 0.0, 0.3333, 0.1304], ["Si", 0.1667, 0.6667, 0.1738], ["Si", 0.3333, 0.0, 0.1738], ["Si", 0.1667, 0.1667, 0.1738], ["Si", 0.3333, 0.5, 0.1738], ["Si", 0.5, 0.8333, 0.1738], ["Si", 0.5, 0.3333, 0.1738], ["Si", 0.6667, 0.6667, 0.1738], ["Si", 0.8333, 0.0, 0.1738], ["Si", 0.6667, 0.1667, 0.1738], ["Si", 0.8333, 0.5, 0.1738], ["Si", 0.0, 0.8333, 0.1738], ["Si", 0.0, 0.3333, 0.1738], ["C", 1.0, 0.5, 0.1881], ["C", 0.1667, 0.8333, 0.1881], ["C", 0.0, 0.0, 0.1881], ["C", 0.1667, 0.3333, 0.1881], ["C", 0.3333, 0.6667, 0.1881], ["C", 0.3333, 0.1667, 0.1881], ["C", 0.5, 0.5, 0.1881], ["C", 0.6667, 0.8333, 0.1881], ["C", 0.5, 1.0, 0.1881], ["C", 0.6667, 0.3333, 0.1881], ["C", 0.8333, 0.6667, 0.1881], ["C", 0.8333, 0.1667, 0.1881], ["Si", 1.0, 0.5, 0.2317], ["Si", 0.1667, 0.8333, 0.2317], ["Si", 0.0, 0.0, 0.2317], ["Si", 0.1667, 0.3333, 0.2317], ["Si", 0.3333, 0.6667, 0.2317], ["Si", 0.3333, 0.1667, 0.2317], ["Si", 0.5, 0.5, 0.2317], ["Si", 0.6667, 0.8333, 0.2317], ["Si", 0.5, 1.0, 0.2317], ["Si", 0.6667, 0.3333, 0.2317], ["Si", 0.8333, 0.6667, 0.2317], ["Si", 0.8333, 0.1667, 0.2317], ["C", 0.1667, 0.6667, 0.2462], ["C", 0.3333, 0.0, 0.2462], ["C", 0.1667, 0.1667, 0.2462], ["C", 0.3333, 0.5, 0.2462], ["C", 0.5, 0.8333, 0.2462], ["C", 0.5, 0.3333, 0.2462], ["C", 0.6667, 0.6667, 0.2462], ["C", 0.8333, 0.0, 0.2462], ["C", 0.6667, 0.1667, 0.2462], ["C", 0.8333, 0.5, 0.2462], ["C", 0.0, 0.8333, 0.2462], ["C", 0.0, 0.3333, 0.2462], ["H", 0.1667, 0.6667, 0.2708], ["H", 0.3333, 0.0, 0.2708], ["H", 0.1667, 0.1667, 0.2708], ["H", 0.3333, 0.5, 0.2708], ["H", 0.5, 0.8333, 0.2708], ["H", 0.5, 0.3333, 0.2708], ["H", 0.6667, 0.6667, 0.2708], ["H", 0.8333, 0.0, 0.2708], ["H", 0.6667, 0.1667, 0.2708], ["H", 0.8333, 0.5, 0.2708], ["H", 0.0, 0.8333, 0.2708], ["H", 0.0, 0.3333, 0.2708], ["O", 0.8313, 0.0621, 0.7749], ["Al", 0.51, 0.6785, 0.9447], ["Hf", 0.7757, 0.1536, 0.8688], ["O", 0.1681, 0.8394, 0.6675], ["Hf", 0.3357, 0.3259, 0.9387], ["O", 0.6682, 0.3365, 0.9608], ["O", 0.4873, 0.5126, 0.9625], ["Al", 0.4085, 0.4965, 0.7456], ["O", 0.3283, 0.6606, 0.6713], ["O", 0.0918, 0.6176, 0.735], ["O", 0.4328, 0.095, 0.8913], ["O", 0.9422, 0.1471, 0.7103], ["Al", 0.2073, 0.7955, 0.7538], ["N", 0.9922, 0.5125, 0.9582], ["Hf", 0.9237, 0.4988, 0.8749], ["N", 0.3836, 0.8335, 0.7359], ["O", 0.8482, 0.8776, 0.7197], ["Al", 0.0914, 0.4844, 0.7617], ["Hf", 0.056, 0.1026, 0.8735], ["N", 0.9984, 0.4701, 0.676], ["O", 0.1294, 0.8167, 0.9028], ["N", 0.6621, 0.8344, 0.9609], ["Al", 0.09, 0.6463, 0.8138], ["Hf", 0.204, 0.705, 0.9305], ["O", 0.4925, 0.3882, 0.7441], ["N", 0.3343, 0.995, 0.7738], ["Hf", 0.4914, 0.8373, 0.6991], ["Al", 0.4223, 0.7209, 0.7662], ["O", 0.6451, 0.2854, 0.6685], ["O", 0.2354, 0.6587, 0.7823], ["O", 0.7833, 0.3182, 0.8414], ["Al", 0.0603, 0.3278, 0.8235], ["O", 0.762, 0.3948, 0.7213], ["O", 0.7823, 0.6207, 0.7384], ["O", 0.0677, 0.7784, 0.7851], ["N", 0.523, 0.6821, 0.7303], ["Hf", 0.6695, 0.6701, 0.7005], ["O", 0.3591, 0.8113, 0.8975], ["O", 0.6508, 0.0058, 0.9074], ["N", 0.2647, 0.8471, 0.8346], ["N", 0.8629, 0.6842, 0.6739], ["Al", 0.4793, 0.1488, 0.6843], ["N", 0.9281, 0.1345, 0.839], ["O", 0.9534, 0.3329, 0.7402], ["O", 0.5341, 0.5184, 0.6701], ["N", 0.619, 0.9619, 0.8492], ["O", 0.1073, 0.3407, 0.7846], ["Al", 0.813, 0.4969, 0.9409], ["Al", 0.4382, 0.8505, 0.8267], ["O", 0.4589, 0.1369, 0.7233], ["Al", 0.7814, 0.3755, 0.8031], ["N", 0.7887, 0.3143, 0.9044], ["Al", 0.0331, 0.8604, 0.6853], ["Hf", 0.9292, 0.8298, 0.7569], ["Hf", 0.5394, 0.0355, 0.7583], ["N", 0.8337, 0.1692, 0.9599], ["O", 0.9468, 0.1823, 0.9008], ["Hf", 0.9678, 0.8076, 0.9305], ["Hf", 0.9988, 0.3445, 0.9347], ["O", 0.8172, 0.1342, 0.6649], ["Al", 0.79, 0.65, 0.82], ["Al", 0.1767, 0.1857, 0.6846], ["N", 0.1687, 0.3417, 0.9585], ["Hf", 0.017, 0.1804, 0.7531], ["N", 0.2145, 0.0613, 0.8566], ["Al", 0.8497, 0.9929, 0.6874], ["Al", 0.1855, 0.4883, 0.6913], ["O", 0.1968, 0.1861, 0.7245], ["Al", 0.5255, 0.8261, 0.8829], ["Hf", 0.9318, 0.5803, 0.7069], ["O", 0.4134, 0.5287, 0.7863], ["O", 0.5006, 0.0225, 0.9612], ["Hf", 0.5911, 0.1636, 0.9263], ["N", 0.0201, 0.0121, 0.669], ["O", 0.9593, 0.4819, 0.7895], ["O", 0.3328, 0.1718, 0.9623], ["O", 0.4141, 0.6975, 0.8485], ["N", 0.6756, 0.8364, 0.6722], ["N", 0.0878, 0.5015, 0.8416], ["Al", 0.3815, 0.3938, 0.8167], ["O", 0.9213, 0.931, 0.901], ["O", 0.712, 0.4964, 0.7951], ["Hf", 0.2087, 0.9852, 0.8103], ["O", 0.4789, 0.389, 0.8516], ["O", 0.0847, 0.0339, 0.7727], ["O", 0.5071, 0.3522, 0.909], ["O", 0.3338, 0.2277, 0.7983], ["O", 0.9788, 0.9787, 0.9607], ["O", 0.2367, 0.2545, 0.8978], ["Hf", 0.6224, 0.5556, 0.8851], ["Hf", 0.8233, 0.2503, 0.7036], ["N", 0.1875, 0.3447, 0.6692], ["N", 0.1102, 0.5231, 0.9027], ["O", 0.2358, 0.4714, 0.7311], ["O", 0.6556, 0.2551, 0.7744], ["O", 0.821, 0.8052, 0.7979], ["N", 0.8275, 0.6582, 0.9608], ["O", 0.9329, 0.6349, 0.8372], ["O", 0.3465, 0.6779, 0.9608], ["O", 0.1481, 0.8252, 0.9612], ["O", 0.4809, 0.9932, 0.6675], ["Al", 0.3818, 0.2293, 0.8768], ["O", 0.2272, 0.3585, 0.8413], ["Hf", 0.8095, 0.9991, 0.9354], ["Hf", 0.2517, 0.5317, 0.8682], ["Hf", 0.7473, 0.9439, 0.8115], ["N", 0.5172, 0.6596, 0.9033], ["O", 0.6531, 0.0489, 0.7178], ["O", 0.0745, 0.8338, 0.7241], ["Hf", 0.3326, 0.1702, 0.7535], ["Al", 0.6747, 0.4306, 0.7542], ["N", 0.5424, 0.8808, 0.7903], ["Al", 0.2749, 0.922, 0.8753], ["N", 0.8284, 0.5963, 0.9026], ["O", 0.3315, 0.1648, 0.6678], ["O", 0.6911, 0.6752, 0.8482]]}, "definitions": "The barrier for holes is the channel's valence edge less the insulator's, and that for electrons is the insulator's conduction edge less the channel's. By our own rule, the glass's valence edge passes over one filled level for every 20 anions, which in oxides usually puts it 0.2 to 0.7 eV under the highest, and with nitrogen can put it further. Its conduction edge passes over up to as many empty levels that are spread over fewer than ten atoms.", "run_times": ["r²SCAN and HSE06 on the channel's crystal (8 atoms): 8 s on 16 vCPUs (Intel Xeon).", "melt, quench and vibrations of the glass with PET-MAD, 6 runs (111 atoms): 2,237 to 5,123 s each on 4 vCPUs (AMD EPYC).", "r²SCAN relaxation of the glass in the DFT code, 6 runs (111 atoms): 168 to 415 s each on 16 vCPUs (AMD EPYC, Intel Xeon).", "levels of the glass in the DFT code, once with HSE06 and twice with dielectric-dependent PBE0, 6 runs (111 atoms): 306 to 1,129 s each on 16 vCPUs (AMD EPYC, Intel Xeon).", "melt and quench of the insulator on the channel with PET-MAD, 10 runs (284 atoms): 829 to 1,702 s each on 16 vCPUs (AMD EPYC, Intel Xeon).", "r²SCAN relaxation of the stack in the DFT code, 10 runs (380 atoms): 217 to 517 s each on 16 vCPUs (Intel Xeon)."]}